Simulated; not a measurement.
{"formula": "MnTiO3", "space_group": "R-3", "property": "relaxed structure and ground state", "method": {"name": "optB88-vdW", "program": "VASP 6.6.1", "in_general": "The crystal is relaxed with density functional theory in VASP, a plane-wave PAW code, using optB88-vdW, a nonlocal van der Waals functional, with spin. DFT starts from a learned potential's guess (PET-MAD or PET-OMat) where that lies near the starting structure, and from the starting structure too where the guess goes far. A few collinear magnetic orders are tried wherever a moment survives, and the relaxation keeps the starting symmetry unless such an order lowers it. All this is at 0 K, for perfectly ordered crystals, without zero-point energy, spin–orbit coupling or a Hubbard U. VASP gives the energies, forces and stresses, and our own optimiser moves the atoms and the cell, with the stress corrected for the finite cutoff.", "caveats": ["This functional's exchange is a GGA's, which makes a magnetic insulator's gap far too narrow, or closes it. In our test rev-vdW-DF2 gave NiCl₂ 1.0 eV, where HSE06 gave 4.2."]}, "notes": ["This functional's exchange is a GGA's, which makes a magnetic insulator's gap far too narrow, or closes it. In our test rev-vdW-DF2 gave NiCl₂ 1.0 eV, where HSE06 gave 4.2."], "values": {"volume_Å3_per_atom": 10.78, "density_g_per_cm3": 4.65, "formation_energy_eV_per_atom": -2.681, "band_gap_eV": 1.27, "least_direct_gap_eV": 1.37, "magnetic_order": "antiferromagnetic", "net_spin_moment_μB_per_formula_unit": 0.0, "largest_atomic_spin_moment_μB": 3.89}, "structure": {"cell": {"a": 5.123, "c": 14.23}, "sites": [["Mn", "6c", 0, 0, 0.1427], ["Ti", "6c", 0, 0, 0.3533], ["O", "18f", 0.0155, 0.3712, 0.9215]], "relaxed_in": "optB88-vdW", "starting_structure": "a measured one from the Crystallography Open Database", "before_relaxation": {"space_group": "R-3", "cell": {"a": 5.139, "c": 14.286}, "sites": [["Mn", "6c", 0, 0, 0.1398], ["Ti", "6c", 0, 0, 0.3522], ["O", "18f", 0.0133, 0.3759, 0.9241]]}}, "measured": ["Measured at an unlisted temperature: a = 5.139 Å and c = 14.286 Å (Liferovich and Mitchell, Physics and Chemistry of Minerals, 2005; COD 9007384). The relaxed volume is 1.0% smaller. In the measured cell, the relaxed fractional coordinates put every atom within 0.05 Å of its measured place."], "notes_on_the_results": {"notes": ["Relaxed MnTiO₃: space group R-3, 10 atoms in the primitive cell, 10.78 Å³ per atom, 4.65 g/cm³", "Neighbours: Mn has 6 O (3 at 2.08 and 3 at 2.24 Å) [MnO₆ octahedron, angles 75 to 102°]. Ti has 6 O (3 at 1.89 and 3 at 2.11 Å) [TiO₆ octahedron, uneven bonds, angles 81 to 102°]. O has 2 Ti at 1.89 and 2.11 Å and 2 Mn at 2.08 and 2.24 Å. The shortest Mn–Ti distance is 3.00 Å, Ti–Ti 3.01 Å and Mn–Mn 3.04 Å.", "Formation energy: −2.681 eV per atom, from antiferromagnetic γ-Mn (space group I4/mmm, not its usual form), hcp Ti (space group P6_3/mmc) and O₂ molecules.", "Magnetism: antiferromagnetic, with no net moment. Spins are opposed in all of the Mn–Mn pairs at 3.04 Å and in all at 4.06 Å. The spins form alternating (012) layers, 1.6 to 2.1 Å apart. The moments within atomic spheres, whose radii are about 0.4 of each atom's shortest bond and so grow with it, are Mn ±3.89 μB.", "This is the lowest state found from eight collinear starts. On the structure relaxed from parallel spins, rougher runs with fewer k-points give the states these energies in meV per Mn, by the share of Mn–Mn pairs that are opposed: this order (all at 3.07 Å and all at 3.96 Å), −73; all at 3.07 Å and none at 3.96 Å, −70; 2/3 at 3.07 Å and none at 3.96 Å, −58; 2/3 at 3.07 Å and all at 3.96 Å, −52; parallel, 0. With each relaxed and with the full k-points, this state lies 78 meV per Mn below parallel spins. The list leaves out further states, from −37 up.", "Band gap (optB88-vdW): 1.27 eV, indirect, from a point near k = (0.42, −0.04, 0.76) to the zone-boundary point k = (0, 0.5, 1). The least direct gap is 1.37 eV, at a point near k = (0.12, 0.38, 0.43). Here k is in the reciprocal axes of the conventional cell."]}, "run_times": {"this_calculation": ["VASP, optB88-vdW single point, 7 runs (10 atoms, spin-polarised): from 43 s (50 k-points, light settings) to 2.8 min (6×6×6 k-mesh) on 16 vCPUs, summing to 11 min.", "VASP, optB88-vdW single point, 6 runs (20 atoms, spin-polarised, light settings): from 1.9 min (49 k-points) to 4.0 min (64 k-points) on 32 vCPUs, summing to 15 min.", "The learned potential PET-OMat, finite-difference Hessian to precondition DFT's relaxation, 3 runs (10 atoms): 10 to 16 s each on 4 vCPUs (Intel Xeon), summing to 36 s.", "VASP, optB88-vdW relaxation, 3 runs (10 atoms, spin-polarised): from 3.2 min (50 k-points, 4 steps) to 3.4 min (98 k-points, 3 steps) on 16 vCPUs, summing to 9.9 min.", "VASP, optB88-vdW single point with band energies (10 atoms, 6×6×6 k-mesh, bands at 173 k-points, spin-polarised): 6.1 min on 16 vCPUs (AMD EPYC).", "Together these used 15 vCPU-hours."]}}